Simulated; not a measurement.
{"formula": "TbMn2Si2", "space_group": "I4/mmm", "property": "plasma frequency and Fermi velocity", "method": {"name": "r²SCAN", "program": "Our DFT code and BoltzTraP2 26.3.1", "known_error": "In our tests on 28 metals, its plasma frequencies missed the measured ones by 13% in the median and were mostly too high, most of all in the magnets Fe and FeSn, at 1.7 and 2.6 times the measured."}, "notes": ["BoltzTraP2 interpolated the bands from 2620 irreducible k-points. The sums over the Fermi surface are at 300 K, without spin–orbit coupling, averaged over magnetic domains. The plasma frequency is Drude's, unscreened. All electrons are taken to have one mean free path λ, which isn't calculated. Correlations that make electrons heavier are left out.", "These are the figures of the magnetic order that is given, and can change much with that order.", "The remaining notes are on the crystal's structure and ground state.", "Tb is calculated as trivalent, with its 4f electrons held in the core, so their moment and levels are left out. Its PAW file is pslibrary's, regenerated with an added f projector that was set by agreement with VASP.", "r²SCAN can give a metal moments that are too large, or that the real one lacks, and can choose the wrong order.", "r²SCAN's large moments on Mn made several metals' volumes over 5% too large in our tests."], "caution": "The crystal's structure or ground state is in some doubt; see the notes after the results.", "values": {"plasma_frequency_eV": 2.27, "rms_fermi_velocity_1e5_m_per_s": 2.3, "resistivity_times_mean_free_path_1e-16_ohm_m2": 24.2, "lowest_plasma_frequency_eV": 1.86, "highest_plasma_frequency_eV": 2.45, "resistivity_times_mean_free_path_along_best_axis_1e-16_ohm_m2": 21.1, "resistivity_times_mean_free_path_along_worst_axis_1e-16_ohm_m2": 34.2}, "structure": {"cell": {"a": 3.967, "c": 10.567}, "sites": [["Tb", "2a", 0, 0, 0], ["Mn", "4d", 0, 0.5, 0.25], ["Si", "4e", 0, 0, 0.3862]], "relaxed_in": "r²SCAN", "starting_structure": "a calculated one from the Materials Project"}, "ground_state": {"method": "r²SCAN", "program": "our DFT code", "energy_above_hull_meV_per_atom": 0, "magnetic_order_without_4f_moments": "antiferromagnetic"}, "notes_on_the_results": {"notes": ["The plasma frequency is 2.45 eV in the ab plane and 1.86 along c, with a root mean square of 2.27.", "The resistivity times λ is 21.1 × 10⁻¹⁶ Ω m² in the ab plane and 34.2 along c, with a harmonic mean of 24.2.", "The remaining notes are on the crystal's structure and ground state.", "In its magnetic order, a distortion strains the crystal by up to 0.4% and shifts atoms by up to 0.01 Å, which is averaged out in the structure that is given."]}, "run_times": {"this_property": ["Our DFT code, r²SCAN single point with band energies, 11 runs (10 atoms, 600 k-points, spin-polarised): from 15 s (bands at 134 k-points) to 46 s (bands at 320 k-points) on 16 vCPUs (AMD EPYC), summing to 5.6 min.", "BoltzTraP2, band interpolation and Boltzmann transport, 4 runs (10 atoms, 12 bands): from 4 s (134 irreducible k-points) to 39 s (2,620 irreducible k-points) on 4 vCPUs (Intel Xeon), summing to 54 s.", "Together these used 94 vCPU-minutes."]}}